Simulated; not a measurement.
{"material": "amorphous SiO₂/largely crystalline HfO₂ with an oxide layer of 75% Ta and 25% Li", "family": "dipole layers between amorphous silica and largely crystalline hafnia", "design": {"dopant": "Li", "codopant": "Ta", "share": 75}, "added_cations_1e14_per_cm2": {"Li": 1.81, "Ta": 5.44}, "method": "Learned potentials made this structure. NEP89 quenched the two films, and PET-MAD relaxed them, and then, with every mass set to 25 u, melted the middle of the stack at 5000 K, held it at 3200 K for 4.5 ps, cooled it to 1400 K in 9 ps and then to 100 K, and relaxed it. r²SCAN at 500 eV (PAW, Γ point, dipole correction) then relaxed it for up to 12 steps, towards 0.12 eV/Å. Atoms tagged 0 stayed where the potentials put them, and those tagged 2 moved as one body. The undoped stacks' and crystalline oxides' values were calculated beforehand in the DFT code, with the same PAW files. A threshold shift is the vacuum step of a blank, which is the same stack with a layer of HfO₂, less this stack's.", "check_against_measurements": "This method missed its check: for six elements, differences between mean shifts were 0.32 V off, where 0.25 was allowed and predicting no change gives 0.44. That supports a large change's direction, and not its size. The other quantities are unchecked. No measured shift was compared for Li.", "limits": "There is no silicon channel, gate metal or fixed charge, and the layer was put at the interface by hand. The potentials have no explicit long-range electrostatics. PET-MAD's energies favour large dipoles more than r²SCAN's do, so it probably exaggerates differences between layers. The slab's free faces can set its gap. The melt's height is fixed by an assumed volume for each oxide, which the added thickness mostly repeats.", "note": "This is one small glass. Its step scatters from glass to glass by 0.6 to 1.2 V, depending on the layer, so only the mean of many is a prediction. A state's shares are as the DFT code divides it among the atoms, and another division would give other shares.", "zero_of_the_shifts": "The blank only adds HfO₂ to HfO₂, which should shift nothing, yet its vacuum step lies 0.26 ± 0.05 V from that of the stack with no layer, for an unknown cause. So the zero of these shifts is unsure by about that much, and those from the blank were mostly more negative than the measured ones.", "threshold_shift_of_all_cells_V": {"mean": -0.517, "standard_error": 0.08, "cells": 126, "mean_from_the_stack_with_no_layer": -0.257}, "r2SCAN": {"vacuum_step_hafnia_less_silica_eV": -0.774, "slab_gap_eV": 3.452, "highest_filled_state_shares": {"O": 0.95, "Si": 0.0, "Hf": 0.04, "Ta": 0.01, "Li": 0.0}, "lowest_empty_state_shares": {"O": 0.34, "Si": 0.02, "Hf": 0.04, "Ta": 0.6, "Li": 0.0}, "threshold_shift_V": -1.15, "largest_force_left_eV_per_angstrom": 0.106, "dopants": {"Li": {"effective_coordination_number": 3.34, "oxygen_bond_angstrom": 1.987, "share_of_its_oxygens_on_Si": 0.29, "share_of_its_oxygens_on_Hf": 0.71}, "Ta": {"effective_coordination_number": 4.61, "oxygen_bond_angstrom": 1.917, "share_of_its_oxygens_on_Si": 0.33, "share_of_its_oxygens_on_Hf": 0.56}}, "Si_O_Si_bridges": 41, "oxygens_on_one_Si": 14, "O_O_bonds": 0}, "structure_from_the_learned_potentials": {"cell_angstrom": [10.5, 10.5, 29.0], "elements": "O O O O O Si O Si O O O O Si O Si O Si O Si O O O O Si O Si Si Si O Si O O O Si O Si Si O Si Si O O Si O O Si O Si O O O O O O O Si Si O O O O Si O O O O O O Si O O Si O O O O Hf O Hf Hf Hf Hf O O O O O O O Hf O O O O O O Hf O Hf Hf O O O O O O Hf O O O O Hf O Hf O O O Hf O Hf O O O O Hf O O O O O Hf Hf Hf O O Hf Hf O O Hf O Hf Hf Hf O O O O O Ta Ta O Li Ta O O Ta Ta Li O Ta O O O O O O O", "tags": "111010001010100110011111111010010001111111010010001100111010000001000010112111222221212221211121221211112122112121212222221122122212111112112112111111111111111111111111", "positions_angstrom": [[4.304, 1.678, 10.302], [2.408, 7.694, 9.799], [6.054, 5.331, 11.191], [7.817, 4.798, 7.906], [0.122, 3.824, 12.064], [1.522, 1.25, 6.156], [5.402, 3.393, 7.649], [4.64, 0.647, 6.287], [3.861, 9.206, 14.855], [2.52, 8.545, 5.336], [4.067, 4.414, 9.713], [1.077, 5.396, 6.636], [4.526, 0.383, 9.366], [9.558, 6.74, 7.868], [8.636, 4.002, 6.75], [9.401, 0.99, 9.062], [3.568, 7.328, 10.858], [3.071, 0.876, 6.042], [10.462, 2.067, 8.509], [7.594, 1.118, 11.026], [3.711, 8.488, 11.983], [7.439, 6.817, 9.346], [4.116, 0.942, 12.889], [9.488, 4.966, 11.844], [8.84, 9.535, 10.845], [10.015, 6.534, 14.14], [6.371, 6.789, 10.528], [1.106, 8.886, 6.053], [8.229, 4.463, 12.774], [4.436, 5.568, 5.654], [0.708, 10.421, 5.593], [0.65, 2.864, 9.728], [4.964, 9.688, 5.653], [10.241, 6.297, 6.448], [1.336, 2.779, 5.55], [7.257, 10.168, 14.734], [4.533, 4.776, 11.218], [10.121, 6.318, 12.529], [3.755, 2.071, 11.765], [9.078, 0.642, 10.603], [1.472, 10.26, 16.221], [9.236, 5.199, 10.238], [2.011, 4.146, 6.182], [7.588, 1.959, 18.995], [1.316, 8.785, 7.68], [4.153, 4.334, 8.134], [2.159, 2.192, 11.806], [5.995, 3.208, 6.125], [0.04, 7.7, 5.67], [4.352, 5.691, 7.275], [8.582, 3.591, 15.335], [1.747, 7.749, 16.838], [7.597, 3.036, 6.019], [9.241, 5.176, 5.781], [3.072, 10.154, 9.318], [0.681, 2.53, 11.308], [7.874, 4.752, 14.378], [9.753, 3.099, 7.491], [4.92, 7.265, 9.974], [5.626, 4.54, 5.26], [3.855, 8.33, 7.574], [4.02, 8.399, 5.945], [4.667, 7.1, 5.208], [5.421, 1.825, 5.521], [1.115, 1.322, 7.701], [5.596, 9.946, 10.149], [2.792, 3.655, 7.536], [5.012, 0.698, 7.871], [2.661, 8.774, 8.597], [3.067, 4.83, 5.14], [4.436, 3.48, 12.178], [8.626, 5.834, 8.836], [9.576, 3.215, 19.87], [5.624, 0.507, 20.187], [2.216, 2.061, 23.858], [3.771, 2.315, 17.993], [4.198, 1.861, 19.827], [2.24, 5.724, 20.252], [7.465, 8.459, 23.431], [2.214, 5.872, 22.336], [0.465, 8.46, 23.434], [0.466, 3.208, 23.433], [7.466, 6.986, 22.043], [0.738, 10.052, 18.604], [0.464, 9.71, 21.849], [2.001, 2.79, 16.06], [0.466, 1.737, 22.044], [5.716, 7.314, 23.857], [0.466, 4.46, 21.851], [3.933, 6.69, 19.615], [9.213, 9.753, 23.805], [4.247, 5.083, 18.402], [1.582, 3.284, 19.204], [8.77, 8.493, 19.724], [9.214, 2.061, 23.857], [9.381, 0.471, 20.23], [3.966, 8.458, 23.435], [7.464, 1.736, 22.043], [5.612, 8.878, 17.189], [5.714, 5.872, 22.335], [6.182, 6.751, 17.182], [2.272, 1.031, 20.211], [0.334, 6.904, 18.955], [5.715, 3.198, 20.221], [2.215, 7.312, 23.86], [8.927, 5.634, 20.21], [5.714, 0.623, 22.333], [9.215, 7.312, 23.859], [0.106, 1.539, 14.611], [2.377, 8.431, 19.666], [3.963, 4.458, 21.852], [0.247, 8.683, 19.963], [7.464, 9.709, 21.848], [0.385, 4.924, 19.666], [3.963, 9.708, 21.85], [8.777, 6.991, 17.37], [2.212, 9.754, 23.808], [2.214, 0.623, 22.334], [0.465, 6.987, 22.044], [9.215, 0.624, 22.332], [5.715, 2.063, 23.858], [5.714, 4.504, 23.81], [0.268, 5.35, 15.046], [7.238, 4.764, 18.44], [7.465, 3.208, 23.434], [3.965, 1.736, 22.045], [6.167, 3.11, 16.849], [3.965, 6.985, 22.047], [7.463, 4.459, 21.85], [2.212, 4.503, 23.81], [7.481, 10.265, 19.573], [9.215, 5.873, 22.335], [0.103, 3.229, 15.782], [7.2, 10.49, 17.561], [6.404, 8.587, 19.016], [0.107, 6.658, 16.845], [2.736, 3.933, 17.512], [9.214, 4.502, 23.807], [5.786, 6.283, 20.244], [7.727, 1.893, 16.943], [5.715, 9.754, 23.807], [0.36, 1.632, 19.316], [7.604, 6.878, 18.96], [3.965, 3.208, 23.435], [3.999, 7.791, 17.933], [6.337, 4.77, 14.857], [0.022, 7.889, 14.851], [9.86, 2.078, 17.327], [3.458, 5.924, 11.667], [7.527, 3.659, 19.909], [3.306, 9.748, 13.297], [3.969, 4.696, 16.006], [5.772, 2.783, 14.897], [5.616, 4.962, 16.792], [8.871, 9.989, 14.854], [1.434, 9.871, 13.335], [2.458, 9.121, 17.838], [7.002, 9.753, 11.402], [3.037, 1.193, 16.547], [3.996, 10.201, 17.439], [0.275, 10.208, 14.83], [6.506, 8.967, 15.449], [8.46, 6.259, 14.566], [6.718, 10.109, 13.181], [6.851, 7.85, 11.634], [0.652, 4.768, 17.484], [6.908, 1.185, 15.193], [10.253, 1.222, 11.548]]}, "structure_after_r2SCAN": {"cell_angstrom": [10.5, 10.5, 29.0], "elements": "O O O O O Si O Si O O O O Si O Si O Si O Si O O O O Si O Si Si Si O Si O O O Si O Si Si O Si Si O O Si O O Si O Si O O O O O O O Si Si O O O O Si O O O O O O Si O O Si O O O O Hf O Hf Hf Hf Hf O O O O O O O Hf O O O O O O Hf O Hf Hf O O O O O O Hf O O O O Hf O Hf O O O Hf O Hf O O O O Hf O O O O O Hf Hf Hf O O Hf Hf O O Hf O Hf Hf Hf O O O O O Ta Ta O Li Ta O O Ta Ta Li O Ta O O O O O O O", "tags": "111010001010100110011111111010010001111111010010001100111010000001000010112111222221212221211121221211112122112121212222221122122212111112112112111111111111111111111111", "positions_angstrom": [[4.188, 1.774, 10.224], [2.402, 7.721, 9.816], [6.052, 5.46, 11.21], [7.817, 4.798, 7.906], [0.14, 4.072, 12.055], [1.522, 1.25, 6.156], [5.402, 3.393, 7.649], [4.64, 0.647, 6.287], [3.798, 9.488, 15.007], [2.52, 8.545, 5.336], [4.098, 4.489, 9.705], [1.077, 5.396, 6.636], [4.49, 0.436, 9.369], [9.558, 6.74, 7.868], [8.636, 4.002, 6.75], [9.474, 0.953, 9.09], [3.533, 7.415, 10.932], [3.071, 0.876, 6.042], [10.462, 2.067, 8.509], [7.575, 1.241, 10.876], [3.547, 8.532, 12.107], [7.424, 6.833, 9.337], [4.085, 1.01, 12.797], [9.496, 5.203, 11.837], [8.903, 9.696, 11.038], [9.888, 7.009, 13.987], [6.376, 6.916, 10.542], [1.106, 8.886, 6.053], [8.215, 4.783, 12.766], [4.436, 5.568, 5.654], [0.708, 10.421, 5.593], [0.615, 2.938, 9.707], [4.964, 9.688, 5.653], [10.241, 6.297, 6.448], [1.336, 2.779, 5.55], [7.195, 10.694, 14.735], [4.552, 4.862, 11.214], [10.079, 6.624, 12.406], [3.721, 2.171, 11.716], [9.1, 0.771, 10.647], [1.316, 10.921, 16.163], [9.25, 5.257, 10.22], [2.011, 4.146, 6.182], [7.346, 2.599, 18.883], [1.316, 8.785, 7.68], [4.153, 4.334, 8.134], [2.143, 2.421, 11.802], [5.995, 3.208, 6.125], [0.04, 7.7, 5.67], [4.352, 5.691, 7.275], [8.378, 4.152, 15.342], [1.46, 8.409, 16.757], [7.597, 3.036, 6.019], [9.241, 5.176, 5.781], [3.059, 10.169, 9.294], [0.654, 2.746, 11.314], [7.726, 5.261, 14.292], [9.753, 3.099, 7.491], [4.907, 7.427, 10.067], [5.626, 4.54, 5.26], [3.855, 8.33, 7.574], [4.02, 8.399, 5.945], [4.667, 7.1, 5.208], [5.421, 1.825, 5.521], [1.115, 1.322, 7.701], [5.554, 10.072, 10.223], [2.792, 3.655, 7.536], [5.012, 0.698, 7.871], [2.661, 8.774, 8.597], [3.067, 4.83, 5.14], [4.493, 3.536, 12.143], [8.626, 5.834, 8.836], [9.322, 3.842, 19.786], [5.383, 1.129, 20.089], [1.962, 2.697, 23.756], [3.551, 2.978, 17.925], [3.954, 2.473, 19.746], [1.986, 6.334, 20.145], [7.211, 9.094, 23.329], [1.96, 6.508, 22.234], [0.211, 9.095, 23.332], [0.212, 3.844, 23.331], [7.212, 7.621, 21.941], [0.485, 10.649, 18.526], [0.21, 10.346, 21.747], [1.819, 3.403, 15.987], [0.212, 2.373, 21.942], [5.462, 7.949, 23.755], [0.212, 5.096, 21.749], [3.685, 7.292, 19.521], [8.959, 10.388, 23.703], [4.014, 5.709, 18.289], [1.321, 3.894, 19.102], [8.509, 9.106, 19.596], [8.96, 2.697, 23.755], [9.116, 1.09, 20.126], [3.712, 9.094, 23.333], [7.21, 2.372, 21.941], [5.323, 9.47, 17.038], [5.46, 6.508, 22.233], [5.909, 7.35, 17.033], [2.025, 1.648, 20.107], [0.069, 7.511, 18.845], [5.47, 3.815, 20.14], [1.961, 7.948, 23.758], [8.65, 6.259, 20.09], [5.46, 1.259, 22.231], [8.961, 7.947, 23.757], [-0.003, 2.113, 14.461], [2.108, 9.031, 19.611], [3.709, 5.094, 21.75], [-0.012, 9.278, 19.879], [7.21, 10.345, 21.746], [0.131, 5.537, 19.567], [3.709, 10.344, 21.748], [8.53, 7.552, 17.232], [1.958, 10.389, 23.706], [1.96, 1.259, 22.232], [0.211, 7.622, 21.942], [8.961, 1.259, 22.23], [5.461, 2.698, 23.756], [5.46, 5.14, 23.708], [0.09, 5.855, 14.955], [6.96, 5.366, 18.312], [7.211, 3.844, 23.332], [3.711, 2.372, 21.943], [5.926, 3.685, 16.68], [3.711, 7.62, 21.945], [7.209, 5.095, 21.748], [1.958, 5.139, 23.708], [7.217, 10.869, 19.455], [8.961, 6.508, 22.233], [-0.069, 3.784, 15.693], [6.92, 11.13, 17.455], [6.146, 9.2, 18.864], [-0.137, 7.254, 16.736], [2.505, 4.575, 17.444], [8.96, 5.137, 23.705], [5.543, 6.906, 20.136], [7.505, 2.508, 16.851], [5.461, 10.39, 23.705], [0.096, 2.246, 19.224], [7.349, 7.495, 18.824], [3.711, 3.843, 23.333], [3.726, 8.406, 17.857], [6.169, 5.323, 14.7], [-0.135, 8.396, 14.646], [9.664, 2.66, 17.248], [3.454, 5.972, 11.674], [7.27, 4.295, 19.807], [3.259, 9.888, 13.38], [3.73, 5.335, 15.888], [5.676, 3.317, 14.726], [5.385, 5.554, 16.642], [8.8, 10.57, 14.982], [1.447, 10.3, 13.368], [2.213, 9.743, 17.792], [7.017, 9.908, 11.435], [2.889, 1.858, 16.517], [3.749, 10.839, 17.404], [0.177, 10.798, 14.752], [6.426, 9.498, 15.42], [8.313, 6.773, 14.362], [6.778, 10.44, 13.158], [6.896, 7.994, 11.618], [0.428, 5.382, 17.388], [6.783, 1.73, 15.045], [10.19, 1.472, 11.613]]}, "run_times": ["melt and quench of 2 cells with the learned potential PET-MAD, 64 runs (168 atoms): 2,199 to 11,601 s each on 4 vCPUs (AMD EPYC, Intel Xeon).", "r²SCAN relaxation, 127 runs (168 atoms): 124 to 690 s each on 16 vCPUs (AMD EPYC, Intel Xeon).", "HSE06 single point, 4 runs (168 atoms): 436 to 1,161 s each on 16 vCPUs (AMD EPYC, Intel Xeon)."]}